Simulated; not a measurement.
{"formula": "C22H30N12O8Zn", "space_group": "P-1", "property": "band gap", "method": {"name": "HSE06, without phonons or spin–orbit coupling, but for the values that name the coupling", "program": "dft", "known_error": "In our tests on crystals of molecules or rare-gas atoms, HSE06's gap was 2 to 4.6 eV narrower than our G₀W₀'s and 3.8 narrower than one measured band gap, though 0.3 above one edge of absorption."}, "notes": ["Coordinates of k are in the reciprocal axes of the conventional cell."], "structure": {"cell": {"a": 8.295, "b": 8.636, "c": 9.464, "alpha": 79.82, "beta": 83.15, "gamma": 75.68}, "sites": [["Zn", "1a", 0, 0, 0], ["C", "2i", 0.0864, 0.3515, 0.6298], ["C", "2i", 0.1247, 0.6551, 0.9484], ["C", "2i", 0.2011, 0.2056, 0.4246], ["C", "2i", 0.2137, 0.4955, 0.9642], ["C", "2i", 0.2551, 0.7093, 0.1294], ["C", "2i", 0.3131, 0.7384, 0.4992], ["C", "2i", 0.3266, 0.4424, 0.0691], ["C", "2i", 0.3529, 0.1377, 0.3475], ["C", "2i", 0.3824, 0.307, 0.564], ["C", "2i", 0.3473, 0.5509, 0.1539], ["C", "2i", 0.4947, 0.843, 0.6228], ["O", "2i", 0.0328, 1.0008, 0.7677], ["O", "2i", 0.0601, 0.1965, 0.403], ["O", "2i", 0.2126, 0.0956, -0.0049], ["O", "2i", 0.3892, 0.3809, 0.661], ["N", "2i", 0.1447, 0.7608, 0.029], ["N", "2i", 0.2279, 0.2872, 0.5321], ["N", "2i", 0.3753, 0.9183, 0.7112], ["N", "2i", 0.3825, 0.0491, 0.2384], ["N", "2i", 0.4555, 0.9825, 0.7946], ["N", "2i", 0.4776, 0.7585, 0.5192], ["H", "2i", 0.0174, 0.0613, 0.2844], ["H", "2i", 0.0243, 0.6719, 0.4045], ["H", "2i", 0.0738, 0.4806, 0.627], ["H", "2i", 0.0338, 0.7011, 0.8689], ["H", "2i", 0.1062, 0.289, 0.739], ["H", "2i", 0.1543, 0.968, 0.7404], ["H", "2i", 0.1966, 0.4148, 0.8951], ["H", "2i", 0.2342, 0.8533, 0.4541], ["H", "2i", 0.2634, 0.0729, 0.088], ["H", "2i", 0.3081, 0.0614, 0.9246], ["H", "2i", 0.2555, 0.6941, 0.6029], ["H", "2i", 0.2697, 0.7991, 0.1906], ["H", "2i", 0.3287, 0.6507, 0.4266], ["H", "2i", 0.4, 0.3189, 0.0819], ["H", "2i", 0.4379, 0.5174, 0.2338]], "relaxed_in": "r²SCAN+rVV10", "starting_structure": "a measured one from the Crystallography Open Database"}, "values": {"band_gap_eV": 4.45, "gap_type": "direct", "valence_top_at": "Γ", "conduction_bottom_at": "Γ", "least_direct_gap_eV": 4.45, "band_gap_with_spin_orbit_eV": 4.45}, "ground_state": {"method": "r²SCAN+rVV10", "program": "dft", "energy_above_hull_meV_per_atom": 187, "band_gap_eV": 3.6, "magnetic_order": "none"}, "notes_on_the_results": {"notes": ["The valence bands are as high at the zone-boundary point k = (0, 0, 0.5), to within 0.01 eV.", "Spin–orbit coupling doesn't change the gap in r²SCAN on this structure, and so is taken not to change HSE06's.", "The remaining notes are on the crystal's structure and ground state.", "Its volume ends 6% smaller than in the measured structure from which it began. The calculation leaves out thermal and zero-point expansion."]}, "run_times": {"this_property": ["HSE06 single point with band energies (73 atoms, 8 k-points, bands at 4 k-points): 59 s on 16 vCPUs (Intel Xeon).", "r²SCAN single point, 2 runs (73 atoms): 10 s (18 k-points) and 56 s (64 k-points) on 16 vCPUs (Intel Xeon).", "r²SCAN single point with band energies, 2 runs (73 atoms, 18 k-points): 28 s (bands at 29 k-points) and 32 s (bands at 78 k-points) on 16 vCPUs (Intel Xeon).", "r²SCAN+SOC single point with band energies (73 atoms, 18 k-points, with a search for the band edges over many further k-points): 51 s on 16 vCPUs (Intel Xeon).", "Together these used 63 vCPU-minutes.", "Of these, the runs added for a study of the band edges with spin–orbit coupling (methods run: r²SCAN, r²SCAN+SOC) used 47 vCPU-minutes.", "A calculation may also rest on runs that weren't added for it."]}}